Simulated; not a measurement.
{"formula": "PtS2", "space_group": "R-3m", "property": "spin–orbit splittings at the band edges", "method": {"name": "r²SCAN with spin–orbit coupling", "program": "dft", "known_error": "In our tests on 11 semiconductors with no atom heavier than tellurium, r²SCAN's split-off energies were typically 5% under the measured ones (in Carrier and Wei, arXiv:cond-mat/0403409), while its gaps are usually too narrow, and its spin splittings have had only one test against measurement (Sakano et al., arXiv:1205.3005)."}, "notes": ["The bands, and so the gap, were made self-consistent with spin–orbit coupling, with no atom moved.", "The crystal has an inversion, which with time reversal keeps every level twofold, so no band's spins are split.", "Coordinates of k are in the reciprocal axes of the conventional cell.", "The remaining notes are on the crystal's structure and ground state.", "The gap in r²SCAN+rVV10 is typically 20 to 30% too narrow, by our tests."], "structure": {"cell": {"a": 3.523, "c": 18.561}, "sites": [["Pt", "3a", 0, 0, 0], ["S", "6c", 0, 0, 0.4005]], "relaxed_in": "r²SCAN+rVV10", "starting_structure": "a calculated one from the Alexandria database"}, "values": {"r²SCAN_gap_without_the_coupling_eV": 1.53, "r²SCAN_gap_with_the_coupling_eV": 1.55, "valence_top_at": "near k = (0.13, 0.13, 0.02)", "conduction_bottom_at": "near k = (0, 0.24, 0.97)", "valence_spin_splitting_meV": 0, "valence_spin_splitting_coefficient_α_eV_Å": 0, "conduction_spin_splitting_meV": 0, "conduction_spin_splitting_coefficient_α_eV_Å": 0}, "measured": ["Measured on PtS2 (P-3m1): band gap 0.7 eV (powder, quoted from Hulliger).", "Measured on PtS2 (P-3m1): band gap 0.95 eV.", "Measured on PtS2 (P-3m1): band gap 0.95 eV (layer-type structure)."], "ground_state": {"method": "r²SCAN+rVV10", "program": "dft", "energy_above_hull_meV_per_atom": 38, "magnetic_order": "none"}, "notes_on_the_results": {"notes": ["Without the coupling, neither edge is a threefold level that lies clear of the other bands, so no split-off energy is given.", "The remaining notes are on the crystal's structure and ground state.", "The crystal lies 38 meV per atom above another structure of this formula, a measured one (COD 1541044) in space group P-3m1."]}, "run_times": {"this_property": ["r²SCAN single point, 2 runs (3 atoms): 3 s (196 k-points) and 5 s (578 k-points) on 4 vCPUs (AMD EPYC).", "r²SCAN single point with band energies, 3 runs (3 atoms, 196 k-points): from 3 s (bands at 100 k-points) to 5 s (bands at 70 k-points) on 4 vCPUs (AMD EPYC), summing to 11 s.", "r²SCAN+SOC single point with band energies (3 atoms, 196 k-points, with a search for the band edges over many further k-points): 10 s on 4 vCPUs (AMD EPYC).", "Together these used 1.9 vCPU-minutes."]}}